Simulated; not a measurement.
{"formula": "Ba3HfSn2O9", "space_group": "P-3m1", "property": "Seebeck coefficient against doping and temperature", "of": {"carriers": "holes"}, "method": {"name": "Boltzmann equation at a constant relaxation time, on HSE06's bands with spin–orbit coupling, as our own script fitted them to its levels and r²SCAN's", "program": "The DFT code and BoltzTraP2 26.3.1", "known_error": "In our only tests with gaps over 1 eV in r²SCAN, on three oxides and TiCoSb, whose gaps reach 2.2 eV, it fell short of all 14 measured coefficients, typically by a third."}, "notes": ["BoltzTraP2 interpolated the bands from 161 k-points that symmetry leaves distinct, and misses further points near the edges by about 3 meV.", "Each mass is that of one parabolic band with as many holes and the same conductivity or Seebeck coefficient.", "The values without an axis are for grains of all orientations side by side.", "While one sign of carrier conducts, the coefficient depends on how the relaxation time changes with energy, and not on its length. The second set of values has scattering in proportion to the density of states, which in doped crystals missed measurements by more, nearly always falling short, and sometimes had the wrong sign.", "Doping only moves the Fermi level in the static crystal's bands, which is crude at 10²¹ per cm³. Phonon drag and polarons are left out, and whether the crystal can be so doped or so heated isn't calculated.", "The remaining notes are on the crystal's structure and ground state.", "The gap in r²SCAN is typically 20 to 30% too narrow, by our tests."], "caution": "Some of these results are doubtful; see the notes after them.", "structure": {"cell": {"a": 5.862, "c": 7.181}, "sites": [["Ba", "1a", 0, 0, 0], ["Ba", "2d", "1/3", "2/3", 0.3303], ["Hf", "1b", 0, 0, 0.5], ["Sn", "2d", "1/3", "2/3", 0.833], ["O", "3e", 0.5, 0, 0], ["O", "6i", 0.1671, 0.8329, 0.6673]], "relaxed_in": "r²SCAN", "starting_structure": "a calculated one from the Alexandria database"}, "values": {"net_doping_per_cm3": [1e+18, 1e+19, 1e+20, 1e+21], "seebeck_coefficient_microvolt_per_K": {"300 K": [733, 535, 338, 149], "600 K": [797, 598, 400, 203], "900 K": [836, 638, 440, 243]}, "seebeck_coefficient_with_scattering_by_density_of_states_microvolt_per_K": {"300 K": [672, 475, 284, 124], "600 K": [762, 564, 366, 174], "900 K": [801, 603, 405, 208]}, "seebeck_coefficient_by_axis_microvolt_per_K": {"a": {"300 K": [734, 535, 338, 149], "600 K": [798, 600, 402, 205], "900 K": [839, 640, 442, 246]}, "c": {"300 K": [732, 533, 336, 148], "600 K": [793, 595, 397, 199], "900 K": [830, 632, 434, 236]}}, "conductivity_over_relaxation_time_1e18_per_ohm_m_s": {"300 K": [0.015, 0.15, 1.5, 14], "600 K": [0.013, 0.13, 1.3, 12], "900 K": [0.011, 0.11, 1.1, 10]}, "conductivity_over_relaxation_time_by_axis_1e18_per_ohm_m_s": {"a": {"300 K": [0.015, 0.15, 1.5, 15], "600 K": [0.013, 0.13, 1.3, 13], "900 K": [0.011, 0.11, 1.1, 11]}, "c": {"300 K": [0.015, 0.15, 1.4, 14], "600 K": [0.013, 0.12, 1.2, 12], "900 K": [0.01, 0.1, 1.0, 9.8]}}, "fermi_level_below_the_valence_band_top_eV": {"300 K": [-0.15, -0.09, -0.03, 0.05], "600 K": [-0.36, -0.24, -0.12, 0.01], "900 K": [-0.59, -0.41, -0.23, -0.04]}, "conductivity_mass_in_electron_masses": {"300 K": [1.9, 1.9, 1.9, 2.0], "600 K": [2.2, 2.2, 2.2, 2.3], "900 K": [2.6, 2.6, 2.6, 2.7]}, "seebeck_mass_in_electron_masses": {"300 K": [6.4, 6.4, 6.4, 6.0], "600 K": [5.2, 5.2, 5.2, 4.9], "900 K": [4.7, 4.7, 4.7, 4.6]}, "highest_power_factor_over_relaxation_time_1e10_W_per_m_K2_s": {"300 K": 32, "600 K": 51, "900 K": 61}, "doping_at_that_power_factor_per_cm3": {"300 K": 8e+20, "600 K": 1e+21, "900 K": 1e+21}, "seebeck_coefficient_at_that_power_factor_microvolt_per_K": {"300 K": 164, "600 K": 203, "900 K": 243}, "gap_of_these_bands_eV": 4.33}, "ground_state": {"method": "r²SCAN", "program": "dft", "energy_above_hull_meV_per_atom": 0, "magnetic_order": "none"}, "notes_on_the_results": {"notes": ["The bands are r²SCAN's, corrected by a fit to HSE06's own levels at 36 k-points. Near the edges the fit misses a point that is left out of it by about 5 meV, on average.", "The bands have a gap of 4.33 eV, against a gap of 3.37 eV in r²SCAN with spin–orbit coupling.", "Within 0.3 eV of their top, the valence bands have maxima at A (one valley, shared by 2 bands), at A (one valley, 0.02 eV lower), at a point near k = (0, 0.18, 0.43) (6 valleys, 0.27 eV lower) and at a point near k = (0, 0, 0.18) (2 valleys, 0.28 eV lower). Here k is in the reciprocal axes of the conventional cell. Valleys with a barrier of under 15 meV between them count as one.", "The highest power factor is sought among the dopings of 10¹⁷ to 10²¹ per cm³ that give the coefficient the carriers' own sign, and leave the Fermi level within 0.5 eV of the gap. At 600 and 900 K it is still rising at one of those limits."]}, "run_times": {"this_property": ["r²SCAN+SOC single point with band energies, 5 runs (15 atoms, 4×4×4 k-mesh): from 13 s (bands at 16 k-points) to 57 s (bands at 78 k-points) on 16 vCPUs (Intel Xeon), summing to 2.3 min.", "Gaussian-process model of a hybrid's correction to the bands, 3 runs: 1 to 2 s each on 4 vCPUs (AMD EPYC), summing to 4 s.", "HSE06+SOC single point with band energies, 2 runs (15 atoms, 18 k-points, light settings): 90 s (bands at 12 k-points) and 4.1 min (bands at 18 k-points) on 16 vCPUs.", "BoltzTraP2, band interpolation and Boltzmann transport (15 atoms, 15 bands, 161 irreducible k-points): 5 s on 4 vCPUs (AMD EPYC).", "BoltzTraP2, band interpolation and search for valleys (15 atoms, 15 bands, 161 irreducible k-points): 3 s on 4 vCPUs (AMD EPYC).", "Together these used 2.1 vCPU-hours."]}}